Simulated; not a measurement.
{"formula": "Ti(SeO3)2", "space_group": "P2_1/c", "property": "point defect", "of": {"defect": "interstitial Li"}, "method": {"name": "r²SCAN supercell at one k-point, searched from several starting structures in PBEsol, corrected for its size, and set against HSE06's band edges", "program": "VASP 6.6.1, with our DFT code for the band edges and the permittivity, and pydefect 0.10.1 for the correction", "known_error": "This sort of defect wasn't checked systematically, but donors' levels deeper than 0.1 eV were 0.4 eV from measured ones on average, and anion vacancies' 0.6 eV; formation energies were 0.5 eV off for Schottky and Frenkel pairs, nearly all in halides, and a like calculation of neutral oxygen vacancies was 0.8 eV off."}, "notes": ["Charges from +1 to −1 were calculated, in a supercell of 54 atoms whose images lie 9.6 Å apart. There, at one mean-value k-point, away from Γ, VASP relaxed five defect structures with PBEsol, and then, with r²SCAN, the best at each charge that the defect held. A relaxation stops, often at its first step in the second functional, once it is predicted to gain under 4 meV more in the first or 8 meV in the second, and that gain is counted. One that runs out of steps may have up to 50 meV left. The size correction (after Kumagai and Oba) uses a static permittivity of 20 to 33 by axis.", "Only its likeliest places were calculated, so a lower one may have been missed. Only the nearest neighbours are listed, so longer bonds may be left out. In such a compound of Ti, HSE06's gap may be too wide as well as too narrow, and the levels' depths err with it. The edges' error also passes into the formation energies of charged states, and of those with a shallow or localised carrier.", "The remaining notes are on the crystal's structure and ground state.", "The gap in r²SCAN is typically 20 to 30% too narrow, by our tests."], "values": {"host_band_gap_eV": 4.03, "stable_charges": [1, 0], "further_charges_may_be_stable": true, "transition_levels": [{"charges": "+1/0", "above_valence_band_eV": 3.4, "below_conduction_band_eV": 0.62, "kind": "electron localised at the defect"}], "formation_energy_with_fermi_level_at_valence_band_top_eV": {"+1": -1.98, "0": 1.43}, "formation_energy_with_fermi_level_in_mid_gap_eV": 0.04, "growth_for_these_energies": {"favours_the_defect": "most", "chemical_potentials_from_elements_at_0_K_eV": {"Li": -3.32}, "in_equilibrium_with": ["elemental Se", "solid TiO₂ from the Materials Project", "solid Li₂SeO₃ (structure by analogy)"]}, "unpaired_electrons": {"+1": 0, "0": 1}, "capture_of_a_carrier": {"charge_before": 0, "captures": "hole", "zero_phonon_line_eV": 3.4, "relaxation_energy_eV": 0.79, "mean_phonon_energy_meV": 88, "huang_rhys_factor": 8.9, "classical_barrier_to_nonradiative_capture_eV": 2.17, "emission_peak_if_radiative_eV": 2.62, "emission_width_at_300_K_eV": 0.64}}, "structure": {"cell": {"a": 4.772, "b": 8.333, "c": 6.846, "beta": 110.92}, "sites": [["Ti", "2a", 0, 0, 0], ["Se", "4e", 0.3655, 0.1419, 0.6786], ["O", "4e", 0.1003, 0.053, 0.7526], ["O", "4e", 0.26, 0.1615, 0.1715], ["O", "4e", 0.3342, 0.6538, 0.5931]], "relaxed_in": "r²SCAN", "starting_structure": "a measured one from the Crystallography Open Database"}, "ground_state": {"method": "r²SCAN", "program": "our DFT code", "energy_above_hull_meV_per_atom": 0, "magnetic_order": "none"}, "notes_on_the_results": {"notes": ["Aligned by the mean electrostatic potential, HSE06's valence-band top lies 0.60 eV below r²SCAN's, and its conduction-band bottom 0.51 eV above r²SCAN's, whose gap is 2.92 eV with the supercell's settings. Unless it is said below, a deep level stays put while those edges move, so its depth changes by that edge's shift.", "At the level (+1/0) the electron is localised on a single Ti (one with 6 O neighbours). Its energy is taken from the orbital that it fills, in the distorted cell with that orbital empty, since r²SCAN would spread it out, and moves with the conduction-band bottom from r²SCAN to HSE06. It isn't known whether the defect can turn negative, since no starting structure put a second electron into the first one's distortion.", "At a charge of +1, it has 5 O at 2.00 to 2.24 Å. At a charge of 0 the defect has the localised electron. 85% of its orbital is on one Ti. The Ti's 6 bonds to O, of 1.87 to 2.10 Å, lengthen by between 0.03 and 0.09 Å.", "From its element at 0 K, whatever else that would form, it costs 3.32 eV less.", "At a charge of 0 the defect can capture a hole from the valence-band top, which frees 3.40 eV. The atoms then move, by 1.8 amu^½ Å in mass-weighted distance, and give 0.79 eV to phonons, so the emission peaks at 2.62 eV. Of that relaxation, 0.37 eV is the correction for the cell's size, mostly for the ions' polarisation beyond it. The motion and its forces are only those within the cell. By the forces that set off that motion, the phonons' mean energy is 88 meV, and so the Huang–Rhys factor is 8.9. That makes the band 0.62 eV wide at half its height in the cold, and 0.64 eV at 300 K. The two states' parabolas cross 2.2 eV up, which is the classical barrier to capture without light. Any error in HSE06's gap passes into these energies. Stiff modes rule the phonons' mean energy, so the Huang–Rhys factor is a lower bound. The hole is taken from its band's edge, though by this method it first traps itself in this crystal, by 0.75 eV, which would lower the zero-phonon line by as much. In our tests in GaN, this method's emission peaks were 0.15 to 0.9 eV too low.", "By this method an electron also traps itself in the perfect crystal, by 0.46 eV, so no more than the rest of its depth binds it to the defect.", "O₂ is taken as no richer than at 1000 K and 1 bar, and all else is at 0 K. With the Fermi level less than 1.98 eV above the valence-band top its energy is below zero, so it would form until it had pushed the Fermi level back."]}, "run_times": {"this_property": ["Our DFT code, r²SCAN single point (18 atoms, 40 k-points): 12 s on 4 vCPUs (AMD EPYC).", "Our DFT code, HSE06 single point with band energies (18 atoms, 40 k-points, bands at 5 k-points): 81 s on 16 vCPUs (AMD EPYC).", "Our DFT code, r²SCAN single point with band energies (18 atoms, 90 k-points, bands at 4 k-points): 23 s on 4 vCPUs (Intel Xeon).", "Our DFT code, r²SCAN DFPT Γ-point phonons, permittivity and Born charges with their ground state (18 atoms, 60 k-points, further k-points of its own for the field's response): 32 s on 16 vCPUs (AMD EPYC).", "pydefect, finite-size charge corrections, 12 runs: 2 to 3 s each on 4 vCPUs (Intel Xeon), summing to 26 s.", "Its runs, timed or not, include those on the perfect crystal, and any on an element, but not those behind its hull of competing phases."]}}